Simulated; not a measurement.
{"property": "core-level binding energies and their shifts (XPS)", "surface": "bare Ag(111)", "species": "The face's own top atoms, with nothing added.", "structure_from": "r²SCAN+rVV10 in our DFT code relaxed it.", "series": ["Core levels of the close-packed faces of bare metals, changing the metal"], "slab": "The slab was cut from the bulk crystal, with 4 atomic layers. The lowest 2 are held at the bulk's places. Here its cell has 64 Ag in all, on 1.15 nm².", "definition": "A binding energy is the energy that takes one electron out of that atom's core shell, with the other electrons relaxed and the nuclei held, as in the main line of an X-ray photoelectron spectrum (XPS). It counts from the Fermi level. For a shift from a gas, the clean face's work function is added. A shift is this line less the other, so that a positive one is a higher binding energy. Its initial-state part is the change in the depth of the shell's Kohn–Sham level without a hole, and its final-state part is the rest, which is negative where the hole is better screened. Satellites, multiplets and vibrations are left out.", "method": "Plane-wave PAW DFT in VASP 6.6.1, in r²SCAN, RPBE and PBEsol, all on that one structure, with a cutoff of 450 eV, real-space projectors, Gaussian smearing of 0.15 eV, a shifted 4×4 mesh, and the Coulomb kernel cut off across the vacuum. The PAW file is Ag. Each energy is the difference of two self-consistent total energies, with and without the hole (ΔSCF). The hole is spherical and has no spin, and the rest of the core is frozen. The runs have no spin. The electron goes to the Fermi level. Our own classical correction, for a charge and its mirror image with the calculated dipole, takes out the repulsion of the hole's periodic images. Charges are Bader's, from critic2, and count the hole's own. They're only a rough guide to a shift, since a hole makes its atom's basin swell, and the border between two atoms of one element moves easily. A bond here is a distance within about 0.4 Å of the sum of two covalent radii.", "scale": "The calculation gives only differences, so each functional is made to match one measured line of each element, which no shift depends on: Ag 3d5/2 at 368.3 eV from the Fermi level in silver (as given by the X-Ray Data Booklet).", "known_errors": "Our lab check was on faces of metals, clean and with atoms or small molecules. r²SCAN missed 19 measured shifts of the substrate's own top atoms by 0.07 eV on average, or 20% of their mean size (RPBE by 0.06 eV and PBEsol by 0.06 eV), and by 0.1 at most, and had the right sign in 15 of the 15 of 0.2 eV or more. It missed 34 binding energies by 0.20 eV on average, or 0.05% (RPBE by 0.26 eV and PBEsol by 0.27 eV), and by 0.7 at most. In a change of those from one species or surface to another it missed by 0.29 eV, or 23% of the changes' mean size. That met our own marks. On the molecules by which we chose the PAW files, r²SCAN's shifts differed on average from those of all-electron PySCF, whose whole core relaxes, by 0.03 eV for Ag (5%; 3 molecules; 0.08 eV in the final-state part alone). In tests on Al, Cu or Ru, a line moved by 0.02 eV on average and 0.07 at most with the holes twice as far apart, at the same coverage (6 holes, in PBEsol); by 0.01 eV on average and 0.02 at most with a finer k-mesh (6 holes, in PBEsol); by 0.04 eV on average and 0.14 at most with a cutoff of 600 eV and exact projectors (6 holes, in r²SCAN). At the top of a tall species the holes' distance moved one by 0.11 eV. No thicker slab of a metal was tested. A line also depends on its structure: bonds 0.02 Å shorter moved one molecule's Hf 4f by 0.22 eV.", "substrate": {"about": "Its own lines are of a hole in a supercell of 64 atoms of the bulk crystal, at the slab's calculated lattice. The scales' crystals have lattices of their own, so even a pure metal's line can differ a little from the one that sets its scale.", "binding_energy_eV": {"Ag 3d5/2": {"r²SCAN": 368.31, "RPBE": 368.31, "PBEsol": 368.31}}, "clean_face's_work_function_eV": {"r²SCAN": 4.43, "RPBE": 4.24, "PBEsol": 4.59}}, "lines": [{"line": "Ag 3d5/2", "atom": "Ag1", "which_is": "Ag bonded to 9 Ag", "atoms_like_it_with_itself": 16, "bond_lengths_ang": {"Ag": "2.87 to 2.88"}, "height_over_the_clean_face's_outermost_heavy_atom_ang": 0.0, "binding_energy_eV": {"r²SCAN": 368.14, "RPBE": 368.15, "PBEsol": 368.13}, "shifts": [{"from": "the substrate's own line", "eV": {"r²SCAN": -0.18, "RPBE": -0.17, "PBEsol": -0.18}, "initial-state_part_in_r²SCAN_eV": -0.29, "final-state_part_in_r²SCAN_eV": 0.11}], "in_r²SCAN": {"bader_charge_without_and_with_the_hole_e": [-0.03, 0.37], "correction_for_the_hole's_images_already_included_eV": 0.0}}, {"line": "Ag 3d5/2", "atom": "Ag2", "which_is": "Ag bonded to 12 Ag", "atoms_like_it_with_itself": 16, "bond_lengths_ang": {"Ag": "2.87 to 2.88"}, "height_over_the_clean_face's_outermost_heavy_atom_ang": -2.3, "binding_energy_eV": {"r²SCAN": 368.39, "RPBE": 368.37, "PBEsol": 368.36}, "shifts": [{"from": "the substrate's own line", "eV": {"r²SCAN": 0.07, "RPBE": 0.06, "PBEsol": 0.05}, "initial-state_part_in_r²SCAN_eV": 0.01, "final-state_part_in_r²SCAN_eV": 0.06}], "in_r²SCAN": {"bader_charge_without_and_with_the_hole_e": [0.03, 0.47], "correction_for_the_hole's_images_already_included_eV": 0.0}}], "agreement_of_the_functionals": {"shifts_whose_sign_they_agree_on": 1, "shifts_whose_sign_they_disagree_on": 0, "other_shifts_within_0.1_eV_of_zero_in_one_or_more": 1, "their_mean_span": "0.02 eV, or 18% of the shifts' mean size"}, "structure": {"about": "In Å, with z along the outward normal. The atoms with lines are numbered, and the slab's nearest atoms follow.", "cell_ang": [[11.53, 0.0, 0.0], [-5.765, 9.985, 0.0], [0.0, 0.0, 18.0]], "atoms": ["Ag1 0.00 0.00 0.00", "Ag2 -1.44 0.83 -2.35", "Ag -2.87 1.66 -4.69", "Ag -1.43 -0.84 -4.69", "Ag 0.01 1.66 -4.69", "Ag -4.32 0.83 -2.35", "Ag -2.88 -1.67 -2.35", "Ag -2.88 3.33 -2.35", "Ag 0.00 -1.66 -2.35", "Ag 1.44 0.83 -2.35", "Ag 0.00 3.33 -2.35", "Ag -2.88 0.00 0.00", "Ag -1.44 -2.50 0.00", "Ag -1.44 2.50 0.00", "Ag 1.44 -2.50 0.00", "Ag 2.88 0.00 0.00", "Ag 1.44 2.50 0.00"]}, "run_times": ["the ground state of a slab in VASP, in PBEsol and then RPBE and then r²SCAN (64 atoms): 1,533 s on 16 vCPUs (AMD EPYC).", "a core hole of a slab in VASP, in PBEsol and then RPBE and then r²SCAN, 2 runs (64 atoms): 1,171 to 1,468 s each on 16 vCPUs (AMD EPYC).", "the ground state of a crystal in VASP, in PBEsol and then RPBE and then r²SCAN (64 atoms): 2,309 s on 16 vCPUs (AMD EPYC).", "a core hole of a crystal in VASP, in PBEsol and then RPBE and then r²SCAN (64 atoms): 2,110 s on 16 vCPUs (AMD EPYC)."]}